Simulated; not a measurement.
{"formula": "Ba4BiPO", "space_group": "I4mm", "property": "Seebeck coefficient against doping and temperature", "of": {"carriers": "electrons"}, "method": {"name": "Boltzmann equation at a constant relaxation time, on r²SCAN's bands with spin–orbit coupling and without rVV10", "program": "The DFT code and BoltzTraP2 26.3.1", "known_error": "In our tests on 18 doped crystals with gaps under 1 eV in r²SCAN, it missed 76 measured coefficients by 24 μV/K in the median, and nine in ten by under 100. Our checks add no k-points between the lines that a note describes, so a value can occasionally be off by several times what they show, above all where many bands cross near an edge, as in a supercell."}, "notes": ["The undoped values hang on the gap, and the coefficient above all on the assumption that electrons and holes have the same relaxation time. At 300 K they hold only for a perfect crystal, since a real one's defects can outnumber so few carriers.", "Each mass is that of one parabolic band with as many electrons and the same conductivity or Seebeck coefficient. Those are of the electrons alone, and count the undoped crystal's own among them.", "The values without an axis are for grains of all orientations side by side.", "While one sign of carrier conducts, the coefficient depends on how the relaxation time changes with energy, and not on its length. The second set of values has scattering in proportion to the density of states, which in doped crystals missed measurements by more, nearly always falling short, and sometimes had the wrong sign.", "Doping only moves the Fermi level in the static crystal's bands, which is crude at 10²¹ per cm³. Phonon drag and polarons are left out, and whether the crystal can be so doped or so heated isn't calculated.", "The remaining notes are on the crystal's structure and ground state.", "The ground state's two gaps alone don't show whether spin–orbit coupling has inverted the bands.", "Without spin–orbit coupling, the gap in r²SCAN+rVV10 of a compound of Pb, Bi or Po can be far wider than the real one, as it is in PbTe and Bi₂Te₃.", "With spin–orbit coupling a gap in r²SCAN+rVV10 is usually too narrow, unless the bands are inverted, so it needn't be nearer the real one than the gap without."], "caution": "Some of these results are doubtful; see the notes after them.", "structure": {"cell": {"a": 5.148, "c": 18.263}, "sites": [["Ba", "2a", 0, 0, 0], ["Ba", "2a", 0, 0, 0.3603], ["Ba", "4b", 0, 0.5, 0.1601], ["Bi", "2a", 0, 0, 0.8055], ["P", "2a", 0, 0, 0.536], ["O", "2a", 0, 0, 0.1389]], "relaxed_in": "r²SCAN+rVV10", "starting_structure": "a calculated one from the Open Quantum Materials Database"}, "values": {"net_doping_per_cm3": [1e+18, 1e+19, 1e+20, 1e+21], "seebeck_coefficient_microvolt_per_K": {"300 K": [-345, -163, -52, null], "600 K": [-427, -255, -105, null], "900 K": [-164, -304, -158, -84]}, "seebeck_coefficient_with_scattering_by_density_of_states_microvolt_per_K": {"300 K": [-288, -111, -6, null], "600 K": [-363, -185, -31, null], "900 K": [-179, -226, -67, -2]}, "seebeck_coefficient_by_axis_microvolt_per_K": {"a": {"300 K": [-344, -163, -54, null], "600 K": [-428, -256, -109, null], "900 K": [-159, -306, -161, -78]}, "c": {"300 K": [-348, -166, -32, null], "600 K": [-420, -237, -56, null], "900 K": [-236, -275, -108, -188]}}, "conductivity_over_relaxation_time_1e18_per_ohm_m_s": {"300 K": [0.1, 0.94, 6.6, null], "600 K": [0.084, 0.79, 5.9, null], "900 K": [0.2, 0.66, 5.2, 29]}, "conductivity_over_relaxation_time_by_axis_1e18_per_ohm_m_s": {"a": {"300 K": [0.14, 1.3, 9.1, null], "600 K": [0.12, 1.1, 8.3, null], "900 K": [0.28, 0.92, 7.3, 42]}, "c": {"300 K": [0.026, 0.25, 1.7, null], "600 K": [0.021, 0.2, 1.3, null], "900 K": [0.04, 0.15, 0.97, 4.6]}}, "undoped_seebeck_coefficient_microvolt_per_K": {"300 K": -43, "600 K": -43, "900 K": -50}, "undoped_seebeck_coefficient_with_scattering_by_density_of_states_microvolt_per_K": {"300 K": -162, "600 K": -124, "900 K": -103}, "undoped_seebeck_coefficient_by_axis_microvolt_per_K": {"a": {"300 K": -27, "600 K": -32, "900 K": -43}, "c": {"300 K": -239, "600 K": -195, "900 K": -156}}, "undoped_conductivity_over_relaxation_time_1e18_per_ohm_m_s": {"300 K": 5.5e-05, "600 K": 0.02, "900 K": 0.18}, "undoped_conductivity_over_relaxation_time_by_axis_1e18_per_ohm_m_s": {"a": {"300 K": 7.6e-05, "600 K": 0.028, "900 K": 0.26}, "c": {"300 K": 1.2e-05, "600 K": 0.0042, "900 K": 0.034}}, "undoped_carriers_of_each_sign_per_cm3": {"300 K": 280000000000000.0, "600 K": 1.3e+17, "900 K": 1.6e+18}, "fermi_level_above_the_conduction_band_bottom_eV": {"300 K": [-0.04, 0.04, 0.19, null], "600 K": [-0.14, -0.01, 0.17, null], "900 K": [-0.21, -0.09, 0.13, 0.48]}, "conductivity_mass_in_electron_masses": {"300 K": [0.28, 0.3, 0.42, null], "600 K": [0.35, 0.36, 0.47, null], "900 K": [0.43, 0.44, 0.54, 0.96]}, "seebeck_mass_in_electron_masses": {"300 K": [0.31, 0.32, 0.38, null], "600 K": [0.35, 0.35, 0.41, null], "900 K": [0.4, 0.41, 0.47, 0.97]}, "highest_power_factor_over_relaxation_time_1e10_W_per_m_K2_s": {"300 K": 3.6, "600 K": 11, "900 K": 20}, "doping_at_that_power_factor_per_cm3": {"300 K": 9e+20, "600 K": 1e+21, "900 K": 1e+21}, "seebeck_coefficient_at_that_power_factor_microvolt_per_K": {"300 K": -35, "600 K": -61, "900 K": -84}, "with_a_coefficient_of_at_least_100_microvolt_per_K": {"highest_power_factor_over_relaxation_time_1e10_W_per_m_K2_s": {"300 K": 2.6, "600 K": 6.8, "900 K": 16}, "doping_at_that_power_factor_per_cm3": {"300 K": 2e+19, "600 K": 5e+19, "900 K": 4e+20}, "seebeck_coefficient_at_that_power_factor_microvolt_per_K": {"300 K": -136, "600 K": -139, "900 K": -101}}, "gap_of_these_bands_eV": 0.51}, "ground_state": {"method": "r²SCAN+rVV10", "program": "dft", "energy_above_hull_meV_per_atom": 2, "magnetic_order": "none"}, "notes_on_the_results": {"notes": ["The undoped crystal's own electrons and holes change the coefficient by 10 μV/K or more up to 10¹⁸ per cm³ at 600 K and up to 10¹⁹ at 900 K, and the second set's often at heavier doping and lower temperature too. Those values hang on the gap, and on giving electrons and holes the same relaxation time. r²SCAN usually makes a gap too narrow. HSE06 gives these bands a gap of 0.69 eV.", "The bands have a gap of 0.51 eV, against a gap of 0.87 eV without spin–orbit coupling.", "Within 0.3 eV of their bottom, the conduction bands have minima at the zone-boundary point k = (0, 0, 1) (one valley). Here k is in the reciprocal axes of the conventional cell. Valleys with a barrier of under 15 meV between them count as one. Where two bands cross, the interpolation can make the crossing look like a valley.", "The sums count the calculated bands' states within 1.2 eV of the band edges, with BoltzTraP2's limit on the Fermi function's argument (fd._FD_XMAX) set to 60. For the second set, our script finds the mean squared velocity at each energy in bins of 0.005 meV, on up to eight randomly shifted k-meshes.", "BoltzTraP2 interpolated the bands from 162 k-points that symmetry leaves distinct, and misses further points near the edges by about 1 meV. The crystal's lattice planes lie up to 9.1 Å apart, so each k-point near a band edge was put on a line of 12 across the zone, at right angles to those planes. As a check, the sums were repeated with lines of half as many, and with a Fourier series that is smoother from one line to the next, each time with other random shifts. That changes the given tables of Seebeck coefficients and conductivities by 3% or less, with a coefficient's size taken as at least 86 μV/K and at most 500.", "A null Seebeck coefficient at one doping is where the Fermi level would lie over 0.5 eV beyond the gap, which wasn't calculated.", "The highest power factor is sought among the dopings of 10¹⁷ to 10²¹ per cm³ that give the coefficient the carriers' own sign, and leave the Fermi level within 0.5 eV of the gap. At 300, 600 and 900 K it is still rising at one of those limits. At 300, 600 and 900 K its coefficient is under 100 μV/K in size, so the carriers' own conduction of heat would leave a poor thermoelectric."]}, "run_times": {"this_property": ["r²SCAN single point, 2 runs (7 atoms): 9 s (75 k-points) and 12 s (147 k-points) on 4 vCPUs (AMD EPYC).", "r²SCAN single point with band energies, 2 runs (7 atoms, 100 k-points): 10 s (bands at 3 k-points) and 18 s (bands at 61 k-points) on 4 vCPUs (AMD EPYC).", "r²SCAN+SOC single point with band energies, 3 runs (7 atoms, 72 k-points): from 12 s (bands at 20 k-points) to 16 s (bands at 43 k-points) on 16 vCPUs (AMD EPYC), summing to 43 s.", "r²SCAN+SOC single point with band energies (7 atoms, 72 k-points, bands at 7 k-points): 12 s on 4 vCPUs (AMD EPYC).", "r²SCAN+SOC single point with band energies (7 atoms, 72 k-points, bands at 94 k-points): 86 s on 4 vCPUs (Intel Xeon).", "BoltzTraP2, band interpolation and Boltzmann transport, 3 runs (7 atoms, 18 bands): from 25 s (162 irreducible k-points) to 30 s (117 irreducible k-points) on 4 vCPUs (AMD EPYC), summing to 81 s.", "BoltzTraP2, band interpolation and search for valleys (7 atoms, 18 bands, 74 irreducible k-points): 3 s on 4 vCPUs (AMD EPYC).", "Together these used 27 vCPU-minutes."]}}